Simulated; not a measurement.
{"formula": "CsAuSe3", "space_group": "C2/c", "property": "Seebeck coefficient against doping and temperature", "of": {"carriers": "electrons"}, "method": {"name": "Boltzmann equation at a constant relaxation time, on HSE06's bands with spin–orbit coupling, as our own script fitted them to its levels and r²SCAN's", "program": "The DFT code and BoltzTraP2 26.3.1", "known_error": "In our only tests with gaps over 1 eV in r²SCAN, on three oxides and TiCoSb, whose gaps reach 2.2 eV, it fell short of all 14 measured coefficients, typically by a third."}, "notes": ["BoltzTraP2 interpolated the bands from 228 k-points that symmetry leaves distinct, and misses further points near the edges by about 2 meV.", "Each mass is that of one parabolic band with as many electrons and the same conductivity or Seebeck coefficient.", "The values without an axis are for grains of all orientations side by side. In so low a symmetry the axes are the conductivity's principal ones, which are found anew at each doping and temperature.", "While one sign of carrier conducts, the coefficient depends on how the relaxation time changes with energy, and not on its length. The second set of values has scattering in proportion to the density of states, which in doped crystals missed measurements by more, nearly always falling short, and sometimes had the wrong sign.", "Doping only moves the Fermi level in the static crystal's bands, which is crude at 10²¹ per cm³. Phonon drag and polarons are left out, and whether the crystal can be so doped or so heated isn't calculated.", "The remaining notes are on the crystal's structure and ground state.", "The gap in r²SCAN+rVV10 is typically 20 to 30% too narrow, by our tests."], "caution": "Some of these results are doubtful; see the notes after them.", "values": {"net_doping_per_cm3": [1e+18, 1e+19, 1e+20, 1e+21], "seebeck_coefficient_microvolt_per_K": {"300 K": [-376, -190, -74, -47], "600 K": [-501, -310, -162, -88], "900 K": [-606, -411, -238, -119]}, "seebeck_coefficient_with_scattering_by_density_of_states_microvolt_per_K": {"300 K": [-314, -134, -7, 0], "600 K": [-410, -216, -49, 16], "900 K": [-484, -288, -106, 4]}, "seebeck_coefficient_by_axis_microvolt_per_K": {"best conducting": {"300 K": [-380, -195, -80, -42], "600 K": [-509, -318, -168, -83], "900 K": [-610, -415, -240, -114]}, "second": {"300 K": [-376, -191, -73, -40], "600 K": [-498, -306, -155, -74], "900 K": [-594, -399, -224, -100]}, "third": {"300 K": [-364, -177, -51, -75], "600 K": [-484, -294, -160, -128], "900 K": [-616, -423, -261, -160]}}, "conductivity_over_relaxation_time_1e18_per_ohm_m_s": {"300 K": [0.07, 0.67, 5.3, 26], "600 K": [0.055, 0.53, 4.3, 24], "900 K": [0.039, 0.38, 3.4, 22]}, "conductivity_over_relaxation_time_by_axis_1e18_per_ohm_m_s": {"best conducting": {"300 K": [0.098, 0.96, 8.1, 41], "600 K": [0.081, 0.79, 6.7, 37], "900 K": [0.059, 0.59, 5.2, 34]}, "second": {"300 K": [0.073, 0.7, 5.5, 24], "600 K": [0.057, 0.55, 4.4, 22], "900 K": [0.039, 0.38, 3.3, 19]}, "third": {"300 K": [0.038, 0.36, 2.1, 12], "600 K": [0.026, 0.25, 1.8, 12], "900 K": [0.018, 0.18, 1.6, 12]}}, "undoped_seebeck_coefficient_microvolt_per_K": {"900 K": -320}, "undoped_seebeck_coefficient_with_scattering_by_density_of_states_microvolt_per_K": {"900 K": -790}, "undoped_seebeck_coefficient_by_axis_microvolt_per_K": {"best conducting": {"900 K": -412}, "second": {"900 K": -386}, "third": {"900 K": 0}}, "undoped_conductivity_over_relaxation_time_1e18_per_ohm_m_s": {"900 K": 0.00013}, "undoped_conductivity_over_relaxation_time_by_axis_1e18_per_ohm_m_s": {"best conducting": {"900 K": 0.00019}, "second": {"900 K": 0.00013}, "third": {"900 K": 8.1e-05}}, "undoped_carriers_of_each_sign_per_cm3": {"900 K": 2200000000000000.0}, "fermi_level_above_the_conduction_band_bottom_eV": {"300 K": [-0.05, 0.03, 0.16, 0.34], "600 K": [-0.16, -0.04, 0.11, 0.32], "900 K": [-0.33, -0.15, 0.05, 0.29]}, "conductivity_mass_in_electron_masses": {"300 K": [0.4, 0.42, 0.54, 1.1], "600 K": [0.51, 0.53, 0.65, 1.2], "900 K": [0.72, 0.74, 0.83, 1.3]}, "seebeck_mass_in_electron_masses": {"300 K": [0.4, 0.41, 0.55, 1.6], "600 K": [0.53, 0.55, 0.74, 1.6], "900 K": [0.8, 0.81, 0.95, 1.5]}, "highest_power_factor_over_relaxation_time_1e10_W_per_m_K2_s": {"300 K": 6.4, "600 K": 19, "900 K": 31}, "doping_at_that_power_factor_per_cm3": {"300 K": 5e+20, "600 K": 8e+20, "900 K": 8e+20}, "seebeck_coefficient_at_that_power_factor_microvolt_per_K": {"300 K": -61, "600 K": -98, "900 K": -130}, "with_a_coefficient_of_at_least_100_microvolt_per_K": {"highest_power_factor_over_relaxation_time_1e10_W_per_m_K2_s": {"300 K": 2.7, "600 K": 19}, "doping_at_that_power_factor_per_cm3": {"300 K": 3e+19, "600 K": 7e+20}, "seebeck_coefficient_at_that_power_factor_microvolt_per_K": {"300 K": -120, "600 K": -100}}, "gap_of_these_bands_eV": 1.71}, "structure": {"cell": {"a": 6.519, "b": 13.524, "c": 7.576, "beta": 111.72}, "sites": [["Cs", "4e", 0, 0.1518, 0.25], ["Au", "4e", 0, 0.4259, 0.25], ["Se", "4e", 0, 0.8035, 0.25], ["Se", "8f", 0.2181, 0.4133, 0.0526]], "relaxed_in": "r²SCAN+rVV10", "starting_structure": "a measured one from the Crystallography Open Database"}, "ground_state": {"method": "r²SCAN+rVV10", "program": "dft", "energy_above_hull_meV_per_atom": 7, "magnetic_order": "none"}, "notes_on_the_results": {"notes": ["The bands are r²SCAN's, corrected by a fit to HSE06's own levels at 39 k-points. Near the edges the fit misses a point that is left out of it by about 7 meV, on average.", "The bands have a gap of 1.71 eV, against a gap of 1.24 eV in r²SCAN with spin–orbit coupling.", "Within 0.3 eV of their bottom, the conduction bands have minima at the zone-boundary point k = (0, 1, 0) (one valley). Here k is in the reciprocal axes of the conventional cell. Valleys with a barrier of under 15 meV between them count as one.", "The undoped values hang on the gap, and the coefficient above all on the assumption that electrons and holes have the same relaxation time. At 900 K they hold only for a perfect crystal, since a real one's defects can outnumber so few carriers. At 900 K the coefficient can be tens of μV/K off, since the sums count no state over 18 kT from the Fermi level. At 300 and 600 K the gap is too wide for the sums to give them.", "The highest power factor is sought among the dopings of 10¹⁷ to 10²¹ per cm³ that give the coefficient the carriers' own sign, and leave the Fermi level within 0.5 eV of the gap. At 300 and 600 K its coefficient is under 100 μV/K in size, so the carriers' own conduction of heat would leave a poor thermoelectric."]}, "run_times": {"this_property": ["r²SCAN single point, 2 runs (10 atoms): 13 s (36 k-points) and 26 s (120 k-points) on 4 vCPUs (AMD EPYC).", "r²SCAN single point with band energies (10 atoms, 36 k-points, bands at 98 k-points): 10 s on 16 vCPUs (AMD EPYC).", "r²SCAN single point with band energies, 2 runs (10 atoms, 36 k-points): 21 s (bands at 28 k-points) and 21 s (bands at 30 k-points) on 4 vCPUs (AMD EPYC).", "r²SCAN+SOC single point with band energies, 7 runs (10 atoms, 36 k-points): from 13 s (bands at 39 k-points) to 92 s (bands at 74 k-points) on 16 vCPUs, summing to 3.9 min.", "Gaussian-process model of a hybrid's correction to the bands, 3 runs: 1 s each on 4 vCPUs (AMD EPYC), summing to 3 s.", "HSE06+SOC single point with band energies, 3 runs (10 atoms, 20 k-points, light settings): from 92 s to 2.3 min (both of those: bands at 9 k-points) on 32 vCPUs (Intel Xeon), summing to 5.6 min.", "BoltzTraP2, band interpolation and Boltzmann transport (10 atoms, 8 bands, 228 irreducible k-points): 4 s on 4 vCPUs (AMD EPYC).", "BoltzTraP2, band interpolation and search for valleys (10 atoms, 8 bands, 228 irreducible k-points): 2 s on 4 vCPUs (AMD EPYC).", "Together these used 4.2 vCPU-hours."]}}